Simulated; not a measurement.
{"formula": "Ca2Ni4AlP3", "space_group": "P-4m2", "property": "optical response and colour of a metal", "method": {"name": "r²SCAN", "program": "dft", "known_error": "In our tests on 21 metals, its reflectance near 633 nm missed the measured one by 4 percentage points in the median, but by 19 to 28 in copper, TiN and AuAl₂, and in an earlier test by 38 in VN."}, "notes": ["The spectrum is that of independent particles, without local fields or spin–orbit coupling. The free electrons' damping isn't calculated, but taken as 0.1 eV. The transitions between bands are smeared by 0.1 eV, and their lifetimes, which would smooth peaks and dips, are left out.", "A reflectance is a flat surface's at normal incidence, and the colour is that of its mirror reflection in daylight. They and ε are means over polarisations. The film is free-standing and has that mean ε, and the sunlight is AM1.5G. The sphere is far smaller than the wavelength, and a value for a range is a mean over photon energy.", "The lowest plasmon is taken as the first energy at which ε₁ rises through zero with an ε₂ under 2, or under 5 if that zero is sharp. The strongest peak of energy loss can lie far higher. Over 8 eV ε₁ often grazes zero, so the plasmon can be many eV wide, and another zero could have counted. Its energy hasn't been tested against measurement."], "values": {"unscreened_plasma_energy_of_free_electrons_eV": 4.45, "least_unscreened_plasma_energy_over_polarisations_eV": 4.24, "polarisation_of_plasmon_and_onset": "none, as they are those of the mean ε", "lowest_plasmon_eV": 17.32, "interband_onset_eV": null, "reflectance_percent": {"450 nm": 35, "550 nm": 44, "633 nm": 52, "650 nm": 52}, "permittivity_at_633_nm": {"ε1": -2.1, "ε2": 11}, "interband_ε2": {"0.5 eV": 42, "0.75 eV": 29, "1 eV": 22, "1.25 eV": 18, "1.5 eV": 14, "2 eV": 10, "3 eV": 7.6, "5 eV": 7.4}, "plasmonic_quality_−ε1/ε2_at_633_nm": 0.2, "colour_CIELAB": {"L*": 73, "a*": 2, "b*": 11, "C*": 11}, "sunlight_absorbed_by_an_opaque_piece_percent": 44, "daylight_through_a_10_nm_film_percent": 42, "width_of_hyperbolic_range_eV": 0.0, "absorption_of_a_small_sphere_in_water_um2_per_um3": {"400 to 700 nm": 25, "700 to 1350 nm": 8.1}, "mean_interband_ε2_from_800_to_2500_nm": 23}, "structure": {"cell": {"a": 3.869, "c": 9.671}, "sites": [["Ca", "2g", 0, 0.5, 0.242], ["Ni", "1a", 0, 0, 0], ["Ni", "1b", 0.5, 0.5, 0], ["Ni", "2g", 0, 0.5, 0.6372], ["Al", "1c", 0.5, 0.5, 0.5], ["P", "1d", 0, 0, 0.5], ["P", "2g", 0, 0.5, 0.8714]], "relaxed_in": "r²SCAN", "starting_structure": "a calculated one from the Alexandria database"}, "ground_state": {"method": "r²SCAN", "program": "dft", "energy_above_hull_meV_per_atom": 72, "magnetic_order": "none"}, "notes_on_the_results": {"notes": ["The free electrons' plasma energy is 4.45 eV (4.6 across c and 4.2 along c). The mean ε₁ first rises through zero at 2.34 eV, but with an ε₂ of 8.7 that is too damped to count as a plasmon. The lowest zero that is sharp, or has little loss, is the plasmon at 17.32 eV.", "The mean ε₂ of the transitions between bands is already over 1 at 0.3 eV, the lowest energy that is looked at, so no onset is given. A clear window, in which it stays under 1 just above the plasmon, is looked for only where the plasmon lies under 5 eV.", "At 633 nm, by axis, ε is 0.34 + 12i across c and −6.9 + 6.7i along c. Depending on the polarisation, it reflects 45% across c and 64% along c, a contrast of 19 points.", "The absorption of a small sphere of it in water has no strong, clear peak between 0.5 and 5 eV. The sphere's plasmon needs ε₁ near −3.5 and a small ε₂.", "From 5.21 eV to 5.60 eV, ε₁ is negative for one polarisation and positive for another, and that is the widest of several such stretches. But to count as hyperbolic it has to be larger in size than ε₂ in both, and no such range is 0.05 eV wide. Within that stretch it comes nearest at 5.40 eV, where ε is 2.1 + 6.6i across c and −0.60 + 6.6i along c."]}, "run_times": {"this_property": ["r²SCAN single point with independent-particle optics (10 atoms, 384 k-points, 192-point k-mesh for the optics, 133 bands, k·p interpolation between the k-points): 86 s on 4 vCPUs (AMD EPYC)."]}}